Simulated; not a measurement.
{"formula": "Rb2Pa2UTe6", "space_group": "C2/m", "property": "band gap", "method": {"name": "HSE06, without phonons or spin–orbit coupling", "program": "dft", "known_error": "In our tests HSE06 left no gap in two magnets that are measured to have one of about 1 eV or more."}, "notes": ["The calculation keeps the crystal's symmetry, so it could miss a gap that needs orbitals or charges to order, or atoms to pair.", "The remaining notes are on the crystal's structure and ground state.", "Few compounds of Pa have been made, so a missing competing phase is likelier than usual.", "A partly filled 5f shell has several states in r²SCAN, and a calculation can end in one that is up to 0.1 eV per atom above the lowest, with another gap and another ranking of the magnetic orders. In our tests, r²SCAN's volumes for metals with moments on uranium, plutonium or americium ran from 6% too small to 15% too large.", "The ground state's moments on protactinium and uranium are the spins alone, without the orbital moments that spin–orbit coupling brings. The real moments on protactinium and uranium, and their order, may be quite different, and in many such metals they vanish.", "DFT can miss strong correlation in the 5f bands of protactinium and uranium, so the real states at the Fermi level may be quite different.", "r²SCAN+rVV10 can give a metal moments that are too large, or that the real one lacks, and can choose the wrong order."], "caution": "Some of these results are doubtful; see the notes after them.", "structure": {"cell": {"a": 7.538, "b": 13.448, "c": 9.125, "beta": 107.05}, "sites": [["Rb", "4g", 0, 0.1628, 0], ["Pa", "4h", 0, 0.3292, 0.5], ["U", "2c", 0, 0, 0.5], ["Te", "4i", 0.2758, 0, 0.2971], ["Te", "8j", 0.2403, 0.1662, 0.7094]], "relaxed_in": "r²SCAN+rVV10", "starting_structure": "a calculated one from the Alexandria database"}, "values": {"band_gap_eV": 0.0}, "ground_state": {"method": "r²SCAN+rVV10", "program": "dft", "energy_above_hull_meV_per_atom": 30, "band_gap_eV": 0.0, "band_gap_with_spin_orbit_eV": 0.0, "magnetic_order": "ferromagnetic", "kind_of_order_is_decided_in_this_method": false}, "notes_on_the_results": {"notes": ["It isn't counted as a half-metal in HSE06: the minority spin has a gap of 2.21 eV, but the Fermi level lies at or beyond its upper edge.", "HSE06's state is the lower of two that were found with the d or f orbitals filled differently, by 10 meV per atom.", "The remaining notes are on the crystal's structure and ground state.", "The magnetic order is undecided, since the lowest states are too close to rank with confidence."]}, "run_times": {"this_property": ["HSE06 single point with band energies, 2 runs (11 atoms, 36 k-points, bands at 9 k-points, spin-polarised): 15 to 38 min each on 32 vCPUs (Intel Xeon).", "PBEsol+U single point, with its SCF unconverged (11 atoms, 8 k-points, spin-polarised): 2.2 min on 4 vCPUs (Intel Xeon).", "PBEsol+U single point, 3 runs (11 atoms, 8 k-points, spin-polarised): 16 s to 6.0 min each on 4 vCPUs, summing to 7.3 min.", "PBEsol+U search for the lowest filling of the orbitals (11 atoms, 8 k-points, spin-polarised, light settings): 6.1 min on 4 vCPUs (Intel Xeon).", "HSE06 single point with band energies, with its SCF unconverged, 4 runs (11 atoms, 36 k-points, bands at 9 k-points, spin-polarised): 2.9 to 10 min each on 32 vCPUs (Intel Xeon), summing to 26 min.", "Together these used 43 vCPU-hours."]}}